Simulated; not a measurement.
{"formula": "La2Pt2Cu", "space_group": "Immm", "property": "Bader charges", "method": {"name": "r²SCAN, with Bader's analysis of the density", "program": "our DFT code", "known_error": "In our tests on over 100 crystals, our DFT code's and VASP's mean charges of an element differed by 0.01 e in the median, and by about 0.3 e at most, in perchlorates, where our DFT code's match a calculation with all the electrons."}, "notes": ["A Bader charge is not an oxidation state: in a salt it's usually smaller, and in an alloy it also counts how the atoms share the space.", "Our own script averages the atoms' charges, and gives any maximum of the density on a bond between two like atoms of a non-metal or metalloid to those atoms.", "Electrons between the atoms, as in an electride, count as an atom's unless the density has a maximum there.", "The values leave out spin–orbit coupling."], "values": {"mean_charges_e": {"La": 1.43, "Pt": -1.32, "Cu": -0.22}, "mean_basin_volumes_Å3": {"La": 21.9, "Pt": 25.0, "Cu": 17.5}}, "structure": {"cell": {"a": 4.527, "b": 5.699, "c": 8.623}, "sites": [["La", "4i", 0, 0, 0.3084], ["Pt", "4g", 0, 0.2486, 0], ["Cu", "2b", 0, 0.5, 0.5]], "relaxed_in": "r²SCAN", "starting_structure": "a calculated one from the Alexandria database"}, "ground_state": {"method": "r²SCAN", "program": "our DFT code", "energy_above_hull_meV_per_atom": 99, "magnetic_order": "none"}, "run_times": {"this_property": ["Our DFT code, r²SCAN single point with Bader charges (5 atoms, 864 k-points): 16 s on 4 vCPUs (AMD EPYC)."]}}